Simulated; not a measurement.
{"formula": "YMg2Ni9", "space_group": "R-3m", "property": "magnetic ground state among collinear orders", "method": {"name": "r²SCAN", "program": "dft", "known_error": "On metals of V to Ni other than oxides and halides in our tests, it told rightly whether a magnet has a net moment or is an antiferromagnet in 82 of 96, made strong magnets' net moments 14% too large on average, and gave moments to 13 of 22 that have no magnetic order. Its competing phases and elements may have used one too. Put on one zero, their energies agreed within 0.13 meV per atom in nine of ten, but about one magnetic run in fifty ended in another state."}, "notes": ["The moments are spins alone, and a site's is that within a sphere whose radius is about 0.4 of its atom's shortest bond.", "A label such as Ni1 counts that element's sites, in the structure's order.", "Moments that are too large can reverse the polarisation's sign, as they do in iron.", "In our tests r²SCAN made most magnetic metals' net moments too large, a few by over half. A weak moment can be several times too large, and even a large one may not be real."], "caution": "Some of these results are doubtful; see the notes after them.", "structure": {"cell": {"a": 4.809, "c": 23.393}, "sites": [["Y", "3a", 0, 0, 0], ["Mg", "6c", 0, 0, 0.144], ["Ni", "3b", 0, 0, 0.5], ["Ni", "6c", 0, 0, 0.3337], ["Ni", "18h", 0.1654, 0.8346, 0.2492]], "relaxed_in": "r²SCAN", "starting_structure": "a calculated one from the Materials Cloud three-dimensional crystals database, as copied in the data set Massive Atomic Diversity"}, "values": {"magnetic_order": "ferromagnetic", "kind_of_order_is_decided_in_this_method": true, "net_moment_μB_per_formula_unit": 3.25, "magnetisation_T": 0.24, "site_moments_μB": {"Y": -0.06, "Ni1": 0.32, "Ni2": 0.42, "Ni3": 0.45}, "spin_polarisation_at_fermi_level_percent": -49, "list_of_orders": [{"order": "parallel spins", "energy_meV_per_magnetic_atom": 0}, {"order": "spins opposed in none of the Ni3–Ni3 pairs at 2.39 Å and all at 3.94 Å (0.3 μB on only 7/9 of the Ni)", "energy_meV_per_magnetic_atom": 14.4}, {"order": "spins opposed in none of the Ni3–Ni3 pairs at 2.39 Å, half of the Ni2–Ni3 pairs at 2.41 Å and all of the Ni3–Ni3 pairs at 3.94 Å (0.2 μB on only 2/9 of the Ni)", "energy_meV_per_magnetic_atom": 18.4}]}, "ground_state": {"method": "r²SCAN", "program": "dft", "energy_above_hull_meV_per_atom": 0}, "notes_on_the_results": {"notes": ["By their coarse meshes of k-points, the list's energies can be several meV off.", "The polarisation is averaged over about 0.1 eV, and is negative since it favours the minority spin.", "DFT often gives a metal weak moments that the real one lacks, so this one's may not be real.", "This is the lowest state found from 12 collinear starts. The list's distances and energies, per Ni, are from rougher runs with fewer k-points, on the structure relaxed from parallel spins. With the two compared states relaxed and with the full k-points, the best other state lies 13.8 meV per Ni higher. The list leaves out further states, from +19.0 up."]}}